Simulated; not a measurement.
{"formula": "Hf4NiPt", "space_group": "I422", "property": "optical response and colour of a metal", "method": {"name": "r²SCAN", "program": "dft", "known_error": "In our tests on 21 metals, its reflectance near 633 nm missed the measured one by 4 percentage points in the median, but by 19 to 28 in copper, TiN and AuAl₂, and in an earlier test by 38 in VN."}, "notes": ["The spectrum is that of independent particles, without local fields or spin–orbit coupling. The free electrons' damping isn't calculated, but taken as 0.1 eV. The transitions between bands are smeared by 0.1 eV, and their lifetimes, which would smooth peaks and dips, are left out.", "A reflectance is a flat surface's at normal incidence, and the colour is that of its mirror reflection in daylight. They and ε are means over polarisations. The film is free-standing and has that mean ε, and the sunlight is AM1.5G. The sphere is far smaller than the wavelength, and a value for a range is a mean over photon energy.", "The lowest plasmon is taken as the first energy at which ε₁ rises through zero with an ε₂ under 2, or under 5 if that zero is sharp. The strongest peak of energy loss can lie far higher. Over 8 eV ε₁ often grazes zero, so the plasmon can be many eV wide, and another zero could have counted. Its energy hasn't been tested against measurement."], "structure": {"cell": {"a": 6.521, "c": 5.29}, "sites": [["Hf", "8j", 0.1615, 0.6615, 0.25], ["Ni", "2a", 0, 0, 0], ["Pt", "2b", 0, 0, 0.5]], "relaxed_in": "r²SCAN", "starting_structure": "a calculated one from the Alexandria database"}, "values": {"unscreened_plasma_energy_of_free_electrons_eV": 2.21, "least_unscreened_plasma_energy_over_polarisations_eV": 1.91, "polarisation_of_plasmon_and_onset": "along c", "lowest_plasmon_eV": 16.11, "interband_onset_eV": null, "reflectance_percent": {"450 nm": 55, "550 nm": 57, "633 nm": 60, "650 nm": 61}, "permittivity_at_633_nm": {"ε1": -5.7, "ε2": 20}, "interband_ε2": {"0.5 eV": 122, "0.75 eV": 87, "1 eV": 57, "1.25 eV": 39, "1.5 eV": 29, "2 eV": 19, "3 eV": 12, "5 eV": 7.3}, "plasmonic_quality_−ε1/ε2_at_633_nm": 0.28, "colour_CIELAB": {"L*": 80, "a*": 0, "b*": 3, "C*": 3}, "sunlight_absorbed_by_an_opaque_piece_percent": 36, "daylight_through_a_10_nm_film_percent": 23, "width_of_hyperbolic_range_eV": 0.0, "absorption_of_a_small_sphere_in_water_um2_per_um3": {"400 to 700 nm": 17, "700 to 1350 nm": 4.1}, "mean_interband_ε2_from_800_to_2500_nm": 63}, "ground_state": {"method": "r²SCAN", "program": "dft", "energy_above_hull_meV_per_atom": 25, "magnetic_order": "none"}, "notes_on_the_results": {"notes": ["The free electrons' plasma energy is 2.21 eV (1.9 across c and 2.7 along c). The plasmon is given for light polarised along c, where the crystal conducts best. That polarisation's ε₁ first rises through zero at 0.44 eV, but with an ε₂ of 105 that is too damped to count as a plasmon. The lowest zero that is sharp, or has little loss, is the plasmon at 16.11 eV.", "For light polarised along c, the ε₂ of the transitions between bands is already over 1 at 0.3 eV, the lowest energy that is looked at, so no onset is given. A clear window, in which it stays under 1 just above the plasmon, is looked for only where the plasmon lies under 5 eV.", "The absorption of a small sphere of it in water has no strong, clear peak between 0.5 and 5 eV, but rises to 57 μm² per μm³ by 5 eV. The sphere's plasmon needs ε₁ near −3.5 and a small ε₂.", "From 4.60 eV to 4.93 eV, ε₁ is negative for one polarisation and positive for another, and that is the widest of several such stretches. But to count as hyperbolic it has to be larger in size than ε₂ in both, and no such range is 0.05 eV wide. Within that stretch it comes nearest at 4.88 eV, where ε is 0.22 + 7.1i across c and −0.28 + 7.9i along c."]}, "run_times": {"this_property": ["r²SCAN single point with independent-particle optics (6 atoms, 8×8×8 k-mesh, 135 bands, k·p interpolation between the k-points): 92 s on 4 vCPUs (AMD EPYC)."]}}